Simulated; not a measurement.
{"formula": "ScHfIrCu", "space_group": "F-43m", "property": "relaxed structure and formation energy", "method": {"name": "r²SCAN", "program": "dft", "known_error": "On alloys and other crystals with few anions or none in our tests, it missed measured formation enthalpies by 0.05 eV per atom and volumes by 1.5% on average. Its competing phases and elements may have used any of our builds. Put on one zero, their energies agreed within 0.13 meV per atom in nine of ten, but about one magnetic run in fifty ended in another state."}, "notes": ["A learned potential took the relaxation's first steps, and DFT finished it. No distortion of lower symmetry was looked for, except any that an order of spins or orbitals brings, so the crystal may be unstable against one.", "The values with spin–orbit coupling rest on a further run, with no atom moved. All the others leave it out.", "The hull is built from a list of measured and predicted phases of these elements, in the same method. Most of those were relaxed by a learned potential and then loosely by DFT, which in a few left the potential's cell as it was.", "In our tests the cohesive energies of 22 transition metals missed by 0.4 eV per atom on average, and a compound carries its elements' errors in proportion.", "The states at the Fermi level are averaged over about 0.1 eV.", "The formation energy is relative to hcp Sc (ferromagnetic in r²SCAN, unlike the real metal; the moments lower that metal by about 40 meV per Sc atom), hcp Hf, fcc Ir and fcc Cu.", "Our list of phases has no other structure of this formula, so none was compared."], "structure": {"cell": {"a": 6.472}, "sites": [["Sc", "4a", 0, 0, 0], ["Hf", "4b", 0.5, 0.5, 0.5], ["Ir", "4c", 0.25, 0.25, 0.25], ["Cu", "4d", 0.75, 0.75, 0.75]], "relaxed_in": "r²SCAN", "before_relaxation": {"source": "a calculated one from the Alexandria database", "space_group": "F-43m", "cell": {"a": 6.508}, "sites": [["Sc", "4a", 0, 0, 0], ["Hf", "4b", 0.5, 0.5, 0.5], ["Ir", "4c", 0.25, 0.25, 0.25], ["Cu", "4d", 0.75, 0.75, 0.75]]}}, "values": {"formation_energy_eV_per_atom": -0.683, "energy_above_hull_meV_per_atom": 19, "cohesive_energy_eV_per_atom": 6.03, "band_gap_eV": 0.0, "states_at_fermi_level_per_eV_per_atom": 0.64, "unenhanced_sommerfeld_coefficient_mJ_per_K2_per_mol_of_atoms": 1.51, "density_g_per_cm3": 11.74, "volume_Å3_per_atom": 16.94, "magnetic_order": "none", "formation_energy_with_spin_orbit_eV_per_atom": -0.686, "band_gap_with_spin_orbit_eV": 0.0, "states_at_fermi_level_with_spin_orbit_per_eV_per_atom": 0.65, "dimensions_of_bonding": 3, "is_polar": false, "nearest_neighbours_Å": {"Hf–Ir": 2.8, "Sc–Cu": 2.8}, "neighbours": {"Sc": "4 Cu at 2.80 Å, 4 Ir at 2.80 Å and 6 Hf at 3.24 Å", "Hf": "4 Ir at 2.80 Å, 4 Cu at 2.80 Å and 6 Sc at 3.24 Å", "Ir": "4 Hf at 2.80 Å, 4 Sc at 2.80 Å and 6 Cu at 3.24 Å", "Cu": "4 Sc at 2.80 Å, 4 Hf at 2.80 Å and 6 Ir at 3.24 Å"}, "lowest_mixture_of_other_formulas": [{"formula": "Hf2IrCu", "space_group": "P2_1/m", "share_of_atoms": 0.5, "formation_energy_eV_per_atom": -0.662, "structure_is_by_analogy": true}, {"formula": "Sc2IrCu", "space_group": "Fm-3m", "share_of_atoms": 0.5, "formation_energy_eV_per_atom": -0.741, "structure_is_from": "the Materials Project"}], "energy_above_that_mixture_meV_per_atom": 19}, "notes_on_the_results": {"notes": ["No lower state came from starting with parallel or opposed spins."]}, "run_times": {"relaxation_and_ground_state": ["The learned potential PET-MAD, first guess at the structure, which DFT may not use (4 atoms): 11 s on 4 vCPUs (AMD EPYC).", "r²SCAN single point, 7 runs: from 6 s (4 atoms, 8×8×8 k-mesh, light settings) to 19 s (8 atoms, 256 k-points, spin-polarised, light settings) on 4 vCPUs (AMD EPYC), summing to 73 s.", "r²SCAN relaxation, 2 runs (4 atoms, 4 steps): 10 s (8×8×8 k-mesh) and 21 s (15×15×15 k-mesh) on 4 vCPUs (AMD EPYC).", "r²SCAN single point with band energies (4 atoms, 9×9×9 k-mesh, bands at 108 k-points): 12 s on 4 vCPUs (AMD EPYC).", "r²SCAN single point with density of states (4 atoms, 2,000 k-points): 13 s on 4 vCPUs (AMD EPYC).", "r²SCAN+SOC single point with density of states (4 atoms, 2,000 k-points): 12 s on 16 vCPUs (AMD EPYC).", "Together these used 13 vCPU-minutes."]}}